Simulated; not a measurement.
{"formula": "HfNi6Ge4", "space_group": "P-6m2", "property": "Bader charges", "method": {"name": "r²SCAN, with Bader's analysis of the density", "program": "our DFT code", "known_error": "In our tests on over 100 crystals, our DFT code's and VASP's mean charges of an element differed by 0.01 e in the median, and by about 0.3 e at most, in perchlorates, where our DFT code's match a calculation with all the electrons."}, "notes": ["Sites are numbered by element in the order of the structure's list, and are given only where an element's atoms differ by 0.05 e or more.", "A Bader charge is not an oxidation state: in a salt it's usually smaller, and in an alloy it also counts how the atoms share the space.", "Our own script averages the atoms' charges, and gives any maximum of the density on a bond between two like atoms of a non-metal or metalloid to those atoms.", "Electrons between the atoms, as in an electride, count as an atom's unless the density has a maximum there.", "The values leave out spin–orbit coupling."], "values": {"mean_charges_e": {"Hf": 1.71, "Ni": -0.18, "Ge": -0.15}, "charges_of_unlike_sites_e": {"Ni1": -0.09, "Ni2": -0.27, "Ge1": -0.02, "Ge2": -0.2}, "mean_basin_volumes_Å3": {"Hf": 14.1, "Ni": 11.9, "Ge": 14.3}}, "structure": {"cell": {"a": 6.747, "c": 3.617}, "sites": [["Hf", "1a", 0, 0, 0], ["Ni", "3j", 0.5358, 0.4642, 0], ["Ni", "3k", 0.2016, 0.7984, 0.5], ["Ge", "1c", "1/3", "2/3", 0], ["Ge", "3k", 0.8118, 0.1882, 0.5]], "relaxed_in": "r²SCAN", "starting_structure": "a calculated one from the Alexandria database"}, "ground_state": {"method": "r²SCAN", "program": "our DFT code", "energy_above_hull_meV_per_atom": 33, "magnetic_order": "none"}, "run_times": {"this_property": ["Our DFT code, r²SCAN single point with Bader charges (11 atoms, 896 k-points): 77 s on 4 vCPUs (AMD EPYC)."]}}